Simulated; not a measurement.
{"formula": "RbPbCl3", "space_group": "Pm-3m", "property": "Seebeck coefficient against doping and temperature", "of": {"carriers": "electrons"}, "method": {"name": "Boltzmann equation at a constant relaxation time, on HSE06's bands with spin–orbit coupling, as our own script fitted them to its levels and r²SCAN's", "program": "The DFT code and BoltzTraP2 26.3.1", "known_error": "In our only tests with gaps over 1 eV in r²SCAN, on three oxides and TiCoSb, whose gaps reach 2.2 eV, it fell short of all 14 measured coefficients, typically by a third."}, "notes": ["BoltzTraP2 interpolated the bands from 43 k-points that symmetry leaves distinct, and misses further points near the edges by about 1 meV.", "Each mass is that of one parabolic band with as many electrons and the same conductivity or Seebeck coefficient.", "While one sign of carrier conducts, the coefficient depends on how the relaxation time changes with energy, and not on its length. The second set of values has scattering in proportion to the density of states, which in doped crystals missed measurements by more, nearly always falling short, and sometimes had the wrong sign.", "Doping only moves the Fermi level in the static crystal's bands, which is crude at 10²¹ per cm³. Phonon drag and polarons are left out, and whether the crystal can be so doped or so heated isn't calculated.", "The remaining notes are on the crystal's structure and ground state.", "Without spin–orbit coupling, the gap in r²SCAN+rVV10 of a halide of Tl or Pb is typically about 10% too narrow.", "With spin–orbit coupling a gap in r²SCAN+rVV10 is usually too narrow, so it needn't be nearer the real one than the gap without."], "caution": "Some of these results are doubtful; see the notes after them.", "values": {"net_doping_per_cm3": [1e+18, 1e+19, 1e+20, 1e+21], "seebeck_coefficient_microvolt_per_K": {"300 K": [-283, -115, -34, null], "600 K": [-378, -192, -69, null], "900 K": [-439, -248, -103, null]}, "seebeck_coefficient_with_scattering_by_density_of_states_microvolt_per_K": {"300 K": [-230, -73, -9, null], "600 K": [-317, -135, -22, null], "900 K": [-370, -181, -40, null]}, "conductivity_over_relaxation_time_1e18_per_ohm_m_s": {"300 K": [0.14, 1.3, 9.3, null], "600 K": [0.12, 1.2, 9.1, null], "900 K": [0.11, 1.1, 8.8, null]}, "undoped_seebeck_coefficient_microvolt_per_K": {"900 K": 74}, "undoped_seebeck_coefficient_with_scattering_by_density_of_states_microvolt_per_K": {"900 K": 178}, "undoped_conductivity_over_relaxation_time_1e18_per_ohm_m_s": {"900 K": 0.00049}, "undoped_carriers_of_each_sign_per_cm3": {"900 K": 2000000000000000.0}, "fermi_level_above_the_conduction_band_bottom_eV": {"300 K": [-0.02, 0.07, 0.32, null], "600 K": [-0.1, 0.04, 0.31, null], "900 K": [-0.2, -0.01, 0.28, null]}, "conductivity_mass_in_electron_masses": {"300 K": [0.21, 0.22, 0.3, null], "600 K": [0.23, 0.24, 0.31, null], "900 K": [0.25, 0.26, 0.32, null]}, "seebeck_mass_in_electron_masses": {"300 K": [0.19, 0.2, 0.25, null], "600 K": [0.2, 0.21, 0.26, null], "900 K": [0.22, 0.22, 0.27, null]}, "highest_power_factor_over_relaxation_time_1e10_W_per_m_K2_s": {"300 K": 1.7, "600 K": 4.8, "900 K": 9.8}, "doping_at_that_power_factor_per_cm3": {"300 K": 7e+18, "600 K": 3e+19, "900 K": 3e+20}, "seebeck_coefficient_at_that_power_factor_microvolt_per_K": {"300 K": -136, "600 K": -129, "900 K": -71}, "with_a_coefficient_of_at_least_100_microvolt_per_K": {"highest_power_factor_over_relaxation_time_1e10_W_per_m_K2_s": {"900 K": 9.3}, "doping_at_that_power_factor_per_cm3": {"900 K": 1e+20}, "seebeck_coefficient_at_that_power_factor_microvolt_per_K": {"900 K": -101}}, "gap_of_these_bands_eV": 1.35}, "structure": {"cell": {"a": 5.612}, "sites": [["Rb", "1a", 0, 0, 0], ["Pb", "1b", 0.5, 0.5, 0.5], ["Cl", "3c", 0, 0.5, 0.5]], "relaxed_in": "r²SCAN+rVV10", "starting_structure": "a calculated one from the Materials Cloud three-dimensional crystals database, as copied in the data set Massive Atomic Diversity"}, "ground_state": {"method": "r²SCAN+rVV10", "program": "dft", "energy_above_hull_meV_per_atom": 91, "magnetic_order": "none"}, "notes_on_the_results": {"notes": ["The bands are r²SCAN's, corrected by a fit to HSE06's own levels at 31 k-points. Near the edges the fit misses a point that is left out of it by about 1 meV, on average.", "The bands have a gap of 1.35 eV, against a gap of 1.05 eV in r²SCAN with spin–orbit coupling.", "Within 0.3 eV of their bottom, the conduction bands have minima at R (one valley). Valleys with a barrier of under 15 meV between them count as one.", "The undoped values hang on the gap, and the coefficient above all on the assumption that electrons and holes have the same relaxation time. At 900 K they hold only for a perfect crystal, since a real one's defects can outnumber so few carriers. At 300 and 600 K the gap is too wide for the sums to give them.", "A null Seebeck coefficient at one doping is where the Fermi level would lie over 0.5 eV beyond the gap, which wasn't calculated.", "The highest power factor is sought among the dopings of 10¹⁷ to 10²¹ per cm³ that give the coefficient the carriers' own sign, and leave the Fermi level within 0.5 eV of the gap. At 900 K it is still rising at one of those limits. At 900 K its coefficient is under 100 μV/K in size, so the carriers' own conduction of heat would leave a poor thermoelectric.", "The remaining notes are on the crystal's structure and ground state.", "Another structure of this formula, one built by analogy with a form of RbPbI₃, in space group Pnma, lies 72 meV per atom below the crystal."]}, "run_times": {"this_property": ["r²SCAN single point, 2 runs (5 atoms): 7 s (54 k-points) and 8 s (256 k-points) on 4 vCPUs (AMD EPYC).", "r²SCAN single point with band energies, 2 runs (5 atoms, 54 k-points): 7 s (bands at 11 k-points) and 9 s (bands at 36 k-points) on 4 vCPUs (AMD EPYC).", "r²SCAN+SOC single point with band energies, 5 runs (5 atoms, 54 k-points): from 11 s (bands at 2 k-points) to 21 s (bands at 31 k-points) on 4 vCPUs (Intel Xeon), summing to 78 s.", "Gaussian-process model of a hybrid's correction to the bands, 2 runs: 1 s each on 4 vCPUs (Intel Xeon).", "HSE06+SOC single point with band energies (5 atoms, 32 k-points, bands at 25 k-points, light settings): 48 s on 16 vCPUs (Intel Xeon).", "BoltzTraP2, band interpolation and Boltzmann transport (5 atoms, 2 bands, 43 irreducible k-points): 5 s on 4 vCPUs (Intel Xeon).", "BoltzTraP2, band interpolation and search for valleys (5 atoms, 2 bands, 43 irreducible k-points): 4 s on 4 vCPUs (Intel Xeon).", "Together these used 21 vCPU-minutes."]}}